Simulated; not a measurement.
{"material": "amorphous SiO₂/largely crystalline HfO₂ with an oxide layer of 75% Be and 25% Y", "family": "dipole layers between amorphous silica and largely crystalline hafnia", "design": {"dopant": "Be", "codopant": "Y", "share": 25}, "added_cations_1e14_per_cm2": {"Be": 5.44, "Y": 1.81}, "method": "Learned potentials made this structure. NEP89 quenched the two films, and PET-MAD relaxed them, and then, with every mass set to 25 u, melted the middle of the stack at 5000 K, held it at 3200 K for 4.5 ps, cooled it to 1400 K in 9 ps and then to 100 K, and relaxed it. r²SCAN at 500 eV (PAW, Γ point, dipole correction) then relaxed it for up to 12 steps, towards 0.12 eV/Å. Atoms tagged 0 stayed where the potentials put them, and those tagged 2 moved as one body. The undoped stacks' and crystalline oxides' values were calculated beforehand in the DFT code, with the same PAW files. A threshold shift is the vacuum step of a blank, which is the same stack with a layer of HfO₂, less this stack's.", "check_against_measurements": "This method missed its check: for six elements, differences between mean shifts were 0.32 V off, where 0.25 was allowed and predicting no change gives 0.44. That supports a large change's direction, and not its size. The other quantities are unchecked. No measured shift was compared for Be. Measured with Y alone, in other stacks: −0.14 V for 0.1 nm of its oxide, and −0.22 V for 0.7 nm (Zheng et al., IEEE Transactions on Electron Devices, 2022).", "limits": "There is no silicon channel, gate metal or fixed charge, and the layer was put at the interface by hand. The potentials have no explicit long-range electrostatics. PET-MAD's energies favour large dipoles more than r²SCAN's do, so it probably exaggerates differences between layers. The slab's free faces can set its gap. The melt's height is fixed by an assumed volume for each oxide, which the added thickness mostly repeats.", "note": "This is one small glass. Its step scatters from glass to glass by 0.6 to 1.2 V, depending on the layer, so only the mean of many is a prediction. A state's shares are as the DFT code divides it among the atoms, and another division would give other shares.", "zero_of_the_shifts": "The blank only adds HfO₂ to HfO₂, which should shift nothing, yet its vacuum step lies 0.26 ± 0.05 V from that of the stack with no layer, for an unknown cause. So the zero of these shifts is unsure by about that much, and those from the blank were mostly more negative than the measured ones. This layer's mean shift is negative from the blank and positive from the stack with no layer, so the calculation doesn't show which way it moves a threshold.", "threshold_shift_of_all_cells_V": {"mean": -0.084, "standard_error": 0.073, "cells": 128, "mean_from_the_stack_with_no_layer": 0.18}, "r2SCAN": {"vacuum_step_hafnia_less_silica_eV": -2.96, "slab_gap_eV": 3.309, "highest_filled_state_shares": {"Si": 0.04, "O": 0.93, "Hf": 0.01, "Be": 0.02, "Y": 0.0}, "lowest_empty_state_shares": {"Si": 0.0, "O": 0.39, "Hf": 0.6, "Be": 0.0, "Y": 0.0}, "threshold_shift_V": 0.656, "largest_force_left_eV_per_angstrom": 0.094, "dopants": {"Be": {"effective_coordination_number": 3.3, "oxygen_bond_angstrom": 1.59, "share_of_its_oxygens_on_Si": 0.76, "share_of_its_oxygens_on_Hf": 0.41}, "Y": {"effective_coordination_number": 6.45, "oxygen_bond_angstrom": 2.325, "share_of_its_oxygens_on_Si": 0.29, "share_of_its_oxygens_on_Hf": 0.86}}, "Si_O_Si_bridges": 37, "oxygens_on_one_Si": 22, "O_O_bonds": 0}, "structure_from_the_learned_potentials": {"cell_angstrom": [10.5, 10.5, 28.0], "elements": "Si O Si Si Si O O Si O O Si O O O O O Si O Si O O O O Si O Si Si O O O O Si O O O Si Si Si O O O Si Si Si Si O Si O O O O O O Si O O Si O O O O O O O O O Si O O Si O O Hf Hf O O O O Hf O Hf O O O O O O O Hf O O O O Hf Hf O O O Hf Hf O O Hf Hf O O O Hf O O O O O O O Hf Hf O Hf O O O O O O O O Hf O Hf O Hf Hf O O Hf O Hf O Hf O Hf Hf O O O O O O Be O Be Be Be O O Y Y O Be Be", "tags": "00010100000110000111010101100011010000111011011010101100001101001110101121222121112211121121222212212221221122112221221111221112121121122122111111111111111111111", "positions_angstrom": [[4.517, 4.554, 6.143], [3.075, 4.313, 6.837], [4.161, 9.939, 6.16], [6.422, 7.139, 10.763], [8.043, 7.101, 6.226], [6.376, 0.241, 12.238], [4.951, 3.144, 5.487], [3.866, 0.668, 8.641], [1.1, 3.578, 8.503], [8.564, 9.489, 8.592], [5.426, 1.963, 6.504], [5.506, 8.46, 11.021], [7.817, 1.757, 10.596], [9.339, 2.092, 8.232], [1.422, 2.11, 6.396], [8.844, 5.83, 5.63], [1.598, 0.598, 6.977], [2.153, 9.503, 10.765], [3.098, 0.182, 11.317], [7.909, 7.568, 10.328], [9.036, 8.365, 6.288], [4.197, 6.521, 13.572], [6.899, 2.22, 7.069], [0.189, 6.307, 14.769], [2.257, 0.732, 8.455], [5.722, 6.9, 13.519], [8.899, 8.82, 10.046], [7.51, 6.721, 7.724], [4.508, 1.939, 7.858], [8.569, 0.456, 6.335], [4.184, 9.768, 15.408], [1.065, 8.414, 11.308], [5.689, 4.797, 7.25], [1.673, 6.158, 14.099], [2.621, 10.382, 5.941], [6.006, 6.187, 8.023], [9.541, 4.578, 6.345], [8.461, 1.982, 6.85], [5.903, 8.501, 13.529], [5.801, 6.173, 9.619], [10.428, 8.353, 10.133], [9.264, 9.726, 7.125], [4.518, 3.393, 14.759], [5.514, 9.705, 16.302], [1.624, 3.633, 6.95], [3.91, 10.044, 12.579], [2.49, 2.782, 12.786], [5.227, 0.574, 5.689], [6.478, 6.288, 12.18], [0.638, 4.596, 6.086], [4.073, 3.004, 13.267], [5.017, 7.252, 7.302], [0.404, 9.222, 12.607], [5.437, 9.487, 12.325], [9.304, 4.631, 7.979], [4.519, 5.859, 5.152], [5.155, 7.275, 5.675], [0.322, 10.137, 7.169], [8.346, 7.023, 16.72], [9.533, 5.793, 13.751], [6.736, 7.377, 5.291], [0.148, 5.31, 16.021], [4.384, 8.617, 5.254], [4.37, 9.854, 7.8], [1.563, 6.943, 11.613], [9.844, 3.431, 10.457], [8.888, 2.541, 11.452], [8.979, 3.137, 5.828], [4.22, 0.544, 10.187], [10.008, 3.449, 8.864], [3.808, 4.754, 15.354], [8.132, 3.635, 12.4], [3.666, 2.946, 21.327], [1.87, 9.158, 18.287], [8.91, 1.536, 20.842], [3.669, 1.574, 22.802], [1.919, 4.064, 21.025], [1.941, 7.45, 17.3], [0.168, 2.95, 21.323], [8.61, 2.879, 17.83], [5.4, 1.08, 18.605], [5.982, 2.881, 17.861], [5.415, 1.536, 20.841], [3.664, 6.834, 22.773], [0.086, 2.705, 19.238], [0.398, 7.98, 19.238], [7.246, 0.711, 19.004], [1.922, 9.321, 21.013], [10.347, 3.932, 17.366], [6.03, 0.741, 16.484], [7.167, 4.395, 22.846], [10.342, 7.899, 15.081], [3.664, 4.392, 22.848], [0.17, 8.204, 21.294], [5.415, 5.542, 22.411], [8.915, 4.061, 21.031], [9.257, 10.022, 14.154], [3.673, 9.63, 22.832], [8.92, 0.28, 22.419], [8.732, 9.056, 15.907], [5.415, 4.062, 21.036], [0.169, 4.395, 22.84], [7.17, 8.201, 21.298], [7.951, 4.671, 13.963], [0.166, 6.834, 22.765], [5.412, 6.789, 20.819], [6.721, 8.694, 15.902], [9.01, 7.312, 18.588], [5.424, 9.319, 21.016], [1.919, 6.794, 20.815], [2.406, 1.602, 11.666], [1.914, 4.189, 17.998], [7.164, 1.576, 22.803], [0.171, 9.632, 22.832], [0.169, 1.575, 22.793], [9.186, 0.948, 18.554], [3.671, 8.202, 21.295], [7.164, 6.835, 22.774], [7.308, 2.348, 16.377], [10.201, 5.566, 18.631], [0.623, 0.227, 18.792], [8.788, 3.316, 15.234], [8.911, 6.791, 20.816], [7.174, 9.631, 22.837], [0.819, 2.176, 16.731], [3.752, 2.49, 19.124], [9.169, 9.26, 17.842], [1.918, 5.542, 22.404], [2.877, 0.387, 17.563], [7.164, 2.948, 21.329], [8.704, 0.751, 16.411], [5.212, 7.399, 18.699], [8.917, 5.542, 22.406], [3.782, 5.854, 18.9], [9.695, 1.493, 12.484], [5.422, 0.28, 22.42], [1.923, 1.538, 20.84], [1.741, 6.134, 18.77], [8.919, 9.319, 21.014], [1.922, 0.28, 22.418], [1.108, 10.174, 15.22], [1.836, 1.95, 18.57], [2.783, 0.687, 15.501], [7.146, 7.799, 19.223], [8.635, 9.874, 11.264], [6.168, 3.462, 14.937], [1.878, 4.186, 12.381], [1.849, 2.017, 14.112], [3.443, 8.411, 19.264], [6.827, 6.89, 16.182], [5.714, 6.317, 17.159], [0.295, 9.189, 14.194], [9.572, 10.266, 12.506], [3.183, 5.879, 14.455], [6.701, 6.256, 14.684], [5.225, 9.4, 17.888], [4.26, 4.288, 17.54], [10.218, 1.519, 14.703], [3.961, 2.353, 15.898], [1.686, 5.715, 12.478], [7.463, 0.474, 11.255]]}, "structure_after_r2SCAN": {"cell_angstrom": [10.5, 10.5, 28.0], "elements": "Si O Si Si Si O O Si O O Si O O O O O Si O Si O O O O Si O Si Si O O O O Si O O O Si Si Si O O O Si Si Si Si O Si O O O O O O Si O O Si O O O O O O O O O Si O O Si O O Hf Hf O O O O Hf O Hf O O O O O O O Hf O O O O Hf Hf O O O Hf Hf O O Hf Hf O O O Hf O O O O O O O Hf Hf O Hf O O O O O O O O Hf O Hf O Hf Hf O O Hf O Hf O Hf O Hf Hf O O O O O O Be O Be Be Be O O Y Y O Be Be", "tags": "00010100000110000111010101100011010000111011011010101100001101001110101121222121112211121121222212212221221122112221221111221112121121122122111111111111111111111", "positions_angstrom": [[4.517, 4.554, 6.143], [3.075, 4.313, 6.837], [4.161, 9.939, 6.16], [6.349, 7.187, 10.788], [8.043, 7.101, 6.226], [6.291, 0.302, 12.209], [4.951, 3.144, 5.487], [3.866, 0.668, 8.641], [1.1, 3.578, 8.503], [8.564, 9.489, 8.592], [5.426, 1.963, 6.504], [5.398, 8.489, 11.042], [7.704, 1.914, 10.649], [9.339, 2.092, 8.232], [1.422, 2.11, 6.396], [8.844, 5.83, 5.63], [1.598, 0.598, 6.977], [2.0, 9.71, 10.819], [3.022, 0.333, 11.338], [7.834, 7.662, 10.404], [9.036, 8.365, 6.288], [4.083, 6.615, 13.582], [6.899, 2.22, 7.069], [0.064, 6.516, 14.837], [2.257, 0.732, 8.455], [5.604, 7.02, 13.551], [8.833, 8.895, 10.081], [7.51, 6.721, 7.724], [4.508, 1.939, 7.858], [8.569, 0.456, 6.335], [4.003, 10.034, 15.47], [0.98, 8.576, 11.39], [5.689, 4.797, 7.25], [1.549, 6.355, 14.172], [2.621, 10.382, 5.941], [6.006, 6.187, 8.023], [9.541, 4.578, 6.345], [8.461, 1.982, 6.85], [5.771, 8.617, 13.552], [5.793, 6.203, 9.631], [10.349, 8.415, 10.232], [9.264, 9.726, 7.125], [4.356, 3.599, 14.862], [5.335, 9.953, 16.363], [1.624, 3.633, 6.95], [3.82, 10.138, 12.575], [2.38, 2.952, 12.841], [5.227, 0.574, 5.689], [6.398, 6.367, 12.244], [0.638, 4.596, 6.086], [3.942, 3.178, 13.375], [5.017, 7.252, 7.302], [0.285, 9.371, 12.684], [5.331, 9.566, 12.307], [9.304, 4.631, 7.979], [4.519, 5.859, 5.152], [5.155, 7.275, 5.675], [0.322, 10.137, 7.169], [8.157, 7.261, 16.797], [9.412, 5.981, 13.821], [6.736, 7.377, 5.291], [0.025, 5.535, 16.099], [4.384, 8.617, 5.254], [4.37, 9.854, 7.8], [1.55, 7.137, 11.707], [9.824, 3.47, 10.46], [8.825, 2.661, 11.469], [8.979, 3.137, 5.828], [4.16, 0.612, 10.206], [10.008, 3.449, 8.864], [3.65, 4.967, 15.446], [8.145, 3.777, 12.455], [3.466, 3.178, 21.421], [1.665, 9.396, 18.379], [8.71, 1.768, 20.936], [3.469, 1.806, 22.895], [1.719, 4.296, 21.119], [1.741, 7.686, 17.394], [-0.032, 3.182, 21.416], [8.437, 3.087, 17.904], [5.202, 1.334, 18.674], [5.806, 3.123, 17.946], [5.215, 1.768, 20.935], [3.464, 7.066, 22.866], [-0.108, 2.947, 19.327], [0.203, 8.205, 19.336], [7.051, 0.951, 19.077], [1.722, 9.553, 21.107], [10.17, 4.157, 17.426], [5.844, 0.987, 16.57], [6.967, 4.627, 22.94], [10.194, 8.095, 15.152], [3.464, 4.624, 22.941], [-0.03, 8.436, 21.387], [5.215, 5.774, 22.505], [8.715, 4.293, 21.124], [9.11, 10.205, 14.198], [3.473, 9.862, 22.925], [8.72, 0.512, 22.513], [8.562, 9.276, 15.958], [5.215, 4.294, 21.129], [-0.031, 4.626, 22.934], [6.97, 8.433, 21.391], [7.831, 4.868, 13.962], [-0.034, 7.066, 22.859], [5.212, 7.021, 20.913], [6.546, 8.955, 15.946], [8.811, 7.553, 18.658], [5.224, 9.551, 21.11], [1.719, 7.026, 20.909], [2.38, 1.771, 11.724], [1.722, 4.419, 18.097], [6.964, 1.808, 22.897], [-0.029, 9.864, 22.925], [-0.031, 1.807, 22.886], [8.99, 1.171, 18.619], [3.471, 8.434, 21.389], [6.964, 7.066, 22.868], [7.138, 2.578, 16.444], [9.992, 5.801, 18.685], [0.424, 0.466, 18.899], [8.633, 3.553, 15.314], [8.711, 7.023, 20.91], [6.974, 9.863, 22.93], [0.657, 2.396, 16.807], [3.563, 2.73, 19.219], [9.002, 9.487, 17.903], [1.718, 5.774, 22.498], [2.697, 0.615, 17.681], [6.964, 3.18, 21.422], [8.518, 0.966, 16.457], [5.018, 7.646, 18.762], [8.717, 5.774, 22.5], [3.584, 6.106, 18.977], [9.609, 1.602, 12.504], [5.222, 0.512, 22.514], [1.723, 1.77, 20.934], [1.54, 6.369, 18.862], [8.719, 9.551, 21.108], [1.722, 0.512, 22.511], [0.92, 10.392, 15.314], [1.643, 2.187, 18.661], [2.582, 0.925, 15.609], [6.949, 8.026, 19.314], [8.567, 10.015, 11.244], [6.004, 3.665, 15.014], [1.776, 4.364, 12.451], [1.691, 2.208, 14.161], [3.242, 8.654, 19.355], [6.655, 7.102, 16.234], [5.532, 6.571, 17.229], [0.132, 9.388, 14.267], [9.475, 10.413, 12.515], [3.054, 6.072, 14.515], [6.57, 6.435, 14.758], [5.037, 9.627, 17.944], [4.065, 4.523, 17.627], [10.038, 1.726, 14.73], [3.777, 2.582, 16.013], [1.615, 5.897, 12.546], [7.378, 0.594, 11.242]]}, "run_times": ["melt and quench of 2 cells with the learned potential PET-MAD, 64 runs (161 atoms): 2,073 to 7,025 s each on 4 vCPUs (AMD EPYC, Intel Xeon).", "r²SCAN relaxation, 128 runs (161 atoms): 112 to 794 s each on 16 vCPUs (AMD EPYC, Intel Xeon).", "HSE06 single point, 4 runs (161 atoms): 350 to 705 s each on 16 vCPUs (AMD EPYC, Intel Xeon)."]}